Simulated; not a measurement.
{"material": "perovskite SrHfO₃ with 2 Ga for Hf and 1 O vacancy in 8 formula units, in the lowest arrangement found, stress-free", "wanted": "its permittivity, soft modes and gap, as a capacitor's dielectric", "series": ["perovskite SrMO₃ with 2 Ga for M and 1 O vacancy in 8 formula units, in the lowest arrangement found, stress-free: M changes", "perovskite SrHfO₃ with 2 M for Hf and 1 O vacancy in 8 formula units, in the lowest arrangement found, stress-free: M changes", "perovskite AHfO₃ with 2 Ga for Hf and 1 O vacancy in 8 formula units, in the lowest arrangement found, stress-free: A changes"], "method": "Plane-wave PAW DFT in VASP 6.6.1 (a patched build, r10 and r13), at 0 K and without spin, in a neutral periodic cell, Sr₈Hf₆Ga₂O₂₃. It has a cutoff of 600 eV, mostly the GW potentials, a correction for Pulay stress, and 8 k-points, moved a quarter of a step off Γ. The learned potential PET-MAD relaxed all 11 distinct arrangements of the added and missing atoms. It then searched for distortions from 188 shaken starts, and PBEsol relaxed its lowest minimum. The arrangements had two searches, of which the second and longer favoured symmetric ones, and replaced the first only if PBEsol put it 3 meV per formula unit lower. As the cell repeats, its added Ga atoms form endless rows of sites under 4 Å apart. Each functional relaxed the atoms and the lattice itself, and went on downhill wherever a vibration at Γ was unstable, alone or with a strain, whose stiffness was taken from the learned potential. So only distortions with this cell's period were tried. Force constants are by central differences: along all 114 directions in PBEsol, and along the soft and polar ones (20 in r²SCAN+rVV10 and 19 in the LDA) in the others, with PBEsol's between the rest. Optical permittivities and Born charges are by perturbation theory, which VASP doesn't have for meta-GGAs. So each permittivity that is labelled r²SCAN+rVV10 has that functional's structure and forces, but PBEsol's optical part and Born charges on that structure. For fields of 1 MV/cm, the atoms are relaxed at fixed strain under the field's forces on their zero-field Born charges, with the symmetry that the field leaves. Gaps are on a finer mesh through Γ. A hybrid's is for the r²SCAN+rVV10 structure, as PBEsol's gap there plus the hybrid's change from it on a coarse mesh. The dielectric-dependent hybrid is PBE0 with its share of exact exchange set to 1 over PBEsol's mean optical permittivity there. In r²SCAN+rVV10 the force on an atom of Ga has a numerical ripple as it crosses the real-space grid. That was measured by sliding the whole crystal rigidly, at one k-point, and taken off the force constants, though some of it remains in the structure and in the values in a field. ", "definitions": "Permittivities are relative and at fixed strain, for one domain with classical ions at 0 K, and have no part from moving walls, hopping defects or carriers. a, b and c are the conventional axes of the ideal perovskite structure, as this cell deforms them. Where it shears them, values along a, b and c are along the three perpendicular directions that lie nearest to them. A mean is a third of the trace. A numerical range is for every force constant being 0.1 eV/Å² stiffer or softer, and a permittivity is given as over a value where a direction that carries a dipole is too flat to resolve. The permittivity between two fields is the change in electric displacement over the change in field, each applied to the relaxed cell. An axis's soft mode is the lowest transverse vibration that gives at least a tenth of the ions' permittivity along it, or else the one that gives most. Where several give about a tenth, a slight change in the forces can change which that is. A negative frequency is an imaginary one. A polar distortion is one that allows a polarisation which the ions on their ideal sites wouldn't, and may be only a dopant's off-centring. Shifts are from the nearest ideal sites, less the anions' mean shift. Their polarisation has no part from the electrons, and includes that of the atoms that move around a dopant or vacancy, which isn't ferroelectricity. Space groups hold within 0.012 Å, and coordinations are Hoppe's effective ones. A cell's framework is the bonds of the cations on Hf's sites, up to 1.3 times each one's mean length. The cell counts as its phase while it keeps most of the ideal framework's bonds, gains few others, and keeps roughly its shape, so it may be tilted, distorted, or rebuilt around a dopant.", "known_errors": ["Against measurements, where the first method is judged by marks that were set beforehand. In these checks alone, a cell with any polar distortion counts as having a 1/ε of 0, since none of the measured crystals is ferroelectric.", "1/ε of zirconates, hafnates, scandates and like perovskites at room temperature, in r²SCAN+rVV10, PBEsol and the LDA: 22 values are off by a mean 10%, 13% and 11%, or with signs −2.5%, −8% and −2.3% (mark 20%). That passes.", "1/ε between undoped oxides or their axes, in r²SCAN+rVV10, PBEsol and the LDA: 20 changes are off by 23%, 24% and 26% of their mean size (mark 50%); the sign is right in 20, 20 and 20 of 20 (mark 80%). That passes. Scored again afterwards, with each polar cell's own permittivity: 20 changes are off by 24%, 26% and 26% of their mean size; the sign is right in 20, 19 and 20 of 20.", "1/ε with doping or alloying, in rutile, perovskites and MgO, where Al in rutile has only a sign, in r²SCAN+rVV10, PBEsol and the LDA: 7 changes are off by 132%, 122% and 136% of their mean size (mark 50%); the sign is right in 8, 5 and 7 of 10 (mark 80%). That misses. Scored again afterwards, with each polar cell's own permittivity: 7 changes are off by 62%, 72% and 63% of their mean size; the sign is right in 8, 6 and 7 of 10.", "The permittivity in a field has no check against measurements for such oxides.", "Undoped oxides' soft modes at room temperature, in r²SCAN+rVV10, PBEsol and the LDA: 11 values are off by a mean 17%, 27% and 15%, or with signs −14%, −27% and −9% (mark 15%). That misses.", "Undoped oxides' lattice constants at room temperature, in r²SCAN+rVV10, PBEsol and the LDA: 12 values are off by a mean 0.2%, 0.3% and 1.2%, or with signs −0.2%, −0.3% and −1.2% (mark 0.5%). That passes.", "Undoped oxides' optical permittivity, which for the first method is PBEsol's on its structure, in r²SCAN+rVV10, PBEsol and the LDA: 7 values are off by a mean 15%, 16% and 15%, or with signs 15%, 16% and 15% (mark 10%). That misses.", "Undoped oxides' gaps, mostly optical ones, in HSE06, the dielectric-dependent hybrid, r²SCAN+rVV10, PBEsol and the LDA: 18 values are off by a mean 8%, 6%, 29%, 42% and 40%, or with signs −2.6%, 3.0%, −29%, −42% and −40% (mark 10%); 11 changes are off by 38%, 20%, 38%, 48% and 43% of their mean size (mark 50%); the sign is right in 10, 11, 10, 9 and 10 of 11 (mark 80%). That passes.", "A ferroelectric cell's permittivity is that of one frozen domain. So a dopant or strain that makes it more polar can lower it here, and yet raise it at room temperature, by bringing the Curie point nearer. No such permittivity has a check against measurements.", "A finer k-mesh moved a soft mode's force constant by up to 0.1 eV/Å² in rutile, anatase and SrTiO₃, which is about 3% of a permittivity of 100, and 30% of one of 1,000. Equivalent axes can differ by as much. Four cases were repeated whole on finer meshes, which moved their gaps by under 1%.", "In the first 63 repeats in Quantum ESPRESSO, with other potentials, PBEsol's 1/ε differed by a median 3%. Soft crystals differed more: KTaO₃'s permittivity was about 330 here and 2,500 there, and BaO's 109 and 75.", "A doped cell is one arrangement, and not an average over them. So the arrangement, and the cell's shape, can decide the sign of a change, and of a trend with the share.", "The learned potential slightly favours polar forms. Of the first 135 cells that were searched again from another seed, two ended lower, by 1 and 4 meV per formula unit. "], "doubts": ["Some of these results are doubtful; see the notes after them."], "static_permittivity_along_a_b_c": {"r²SCAN+rVV10": [27.7, 25.9, 25.9], "PBEsol": [30.9, 31.2, 31.2], "LDA": [28.5, 30.4, 30.4]}, "mean_static_permittivity": {"r²SCAN+rVV10": 26.5, "PBEsol": 31.1, "LDA": 29.8}, "principal_static_permittivities": {"r²SCAN+rVV10": [21.1, 27.7, 30.7], "PBEsol": [22.3, 30.9, 40.1], "LDA": [20.9, 28.5, "over 33"]}, "optical_permittivity_along_a_b_c": {"PBEsol on the r²SCAN+rVV10 structure": [4.28, 4.41, 4.41], "PBEsol": [4.28, 4.41, 4.41], "LDA": [4.29, 4.42, 4.42]}, "along c (the most polarisable axis in PBEsol)": {"static_permittivity's_numerical_range": {"r²SCAN+rVV10": [25.0, 27.9], "PBEsol": [28.4, 37.6], "LDA": [27.0, 32.9]}, "permittivity_between_fields_of_±1_MV_per_cm": {"r²SCAN+rVV10": 25.8, "PBEsol": 30.7, "LDA": 29.0}, "polarisation_gained_in_each_field_uC_per_cm2": {"r²SCAN+rVV10": [2.18, 2.21], "PBEsol": [2.62, 2.64], "LDA": [2.48, 2.49]}, "energy_stored_in_each_field_J_per_cm3": {"r²SCAN+rVV10": [1.08, 1.12], "PBEsol": [1.28, 1.3], "LDA": [1.23, 1.23]}}, "soft_mode_along_a_b_c_per_cm": {"r²SCAN+rVV10": [128, 78, 78], "PBEsol": [91, 71, 71], "LDA": [129, 69, 69]}, "its_share_of_the_ions'_permittivity": {"r²SCAN+rVV10": [0.23, 0.12, 0.12], "PBEsol": [0.11, 0.13, 0.13], "LDA": [0.2, 0.16, 0.16]}, "the_cell's_lowest_and_highest_optical_vibration_per_cm": {"PBEsol": [12, 822]}, "gap_eV": {"r²SCAN+rVV10": 3.51, "PBEsol": 3.08, "LDA": 3.19, "HSE06": 4.64, "dielectric-dependent hybrid": 5.19}, "dielectric-dependent_hybrid's_share_of_exact_exchange": 0.229, "space_group": {"r²SCAN+rVV10": "Amm2, barely polar", "PBEsol": "Amm2, with a polar distortion", "LDA": "Amm2, with a polar distortion"}, "a_b_c_A": {"r²SCAN+rVV10": [4.036, 4.025, 4.025], "PBEsol": [4.036, 4.023, 4.023], "LDA": [3.997, 3.987, 3.987]}, "angles_deg": {"r²SCAN+rVV10": [89.9, 90.0, 90.0], "PBEsol": [89.9, 90.0, 90.0], "LDA": [89.9, 90.0, 90.0]}, "volume_per_formula_unit_A3": {"r²SCAN+rVV10": 65.4, "PBEsol": 65.32, "LDA": 63.53}, "mean_polar_shift_of_Hf_along_a_b_c_A": {"r²SCAN+rVV10": [0.0, 0.007, 0.007], "PBEsol": [0.0, 0.009, 0.009], "LDA": [0.0, 0.009, 0.009]}, "polarisation_of_the_ions'_shifts_by_formal_charges_uC_per_cm2": {"r²SCAN+rVV10": 0.9, "PBEsol": 1.2, "LDA": 1.1}, "mean_angle_at_the_anions_that_join_octahedra_deg": {"r²SCAN+rVV10": 160.5, "PBEsol": 159.8, "LDA": 159.1}, "what_explains_them_in_r²SCAN+rVV10": {"by_element": {"Sr": {"mean_bond_A": 2.714, "shortest_bond_A": 2.462, "coordination": 8.8, "largest_shift_A": 0.16, "mean_PBEsol_born_charge_along_a_b_c_e": [2.52, 2.52, 2.52]}, "Hf": {"mean_bond_A": 2.069, "shortest_bond_A": 2.041, "coordination": 6.0, "largest_shift_A": 0.03, "mean_PBEsol_born_charge_along_a_b_c_e": [5.69, 5.54, 5.54]}, "Ga": {"mean_bond_A": 1.934, "shortest_bond_A": 1.858, "coordination": 4.9, "largest_shift_A": 0.17, "mean_PBEsol_born_charge_along_a_b_c_e": [2.23, 3.78, 3.78]}, "O": {"largest_shift_A": 0.55, "mean_PBEsol_born_charge_along_a_b_c_e": [-2.56, -2.65, -2.65]}}, "framework's_bonds": {"ideal": 46, "lost": 0, "new": 0}, "cations_on_the_sites_beside_each_anion_vacancy": ["Ga Ga"], "valence_edge": {"over_the_mean_potential_at_the_oxygen_cores_eV": 121.85, "elements'_shares": {"O": 0.97}}, "conduction_edge": {"over_the_mean_potential_at_the_oxygen_cores_eV": 125.36}}, "changes": {"from": "perovskite SrHfO₃, stress-free", "1000 over the mean static permittivity": {"r²SCAN+rVV10": 1.3, "PBEsol": -1.2, "LDA": -2.4, "methods_agree_on_the_sign": "no"}, "the permittivity between fields of ±1 MV/cm along the most polarisable axis": {"r²SCAN+rVV10": -2.3, "PBEsol": -0.7, "LDA": -0.2, "methods_agree_on_the_sign": "too close to tell"}, "the gap, in eV": {"r²SCAN+rVV10": -1.27, "PBEsol": -1.1, "LDA": -0.95, "HSE06": -1.22, "dielectric-dependent hybrid": -1.2, "methods_agree_on_the_sign": "yes"}}, "r²SCAN+rVV10_structure": {"cell_A": [[8.072, 0.0, 0.0], [0.0, 8.051, 0.006], [0.0, 0.006, 8.051]], "fractional_positions": {"Sr": "0.0000 0.0063 0.9973; 0.0000 0.0045 0.5045; 0.0000 0.4857 0.9857; 0.0000 0.4973 0.5063; 0.5000 0.0005 0.9993; 0.5000 0.0112 0.5112; 0.5000 0.4992 0.9992; 0.5000 0.4993 0.5005", "Hf": "0.2534 0.2501 0.2514; 0.2484 0.7506 0.2506; 0.2534 0.7514 0.7501; 0.7466 0.2501 0.2514; 0.7516 0.7506 0.2506; 0.7466 0.7514 0.7501", "Ga": "0.2296 0.2487 0.7487; 0.7704 0.2487 0.7487", "O": "0.2567 0.2522 0.9911; 0.0000 0.2979 0.2605; 0.1962 0.0011 0.2486; 0.2786 0.2513 0.5108; 0.0000 0.2367 0.7367; 0.2786 0.0108 0.7513; 0.3004 0.7530 0.0001; 0.0000 0.7018 0.2018; 0.3004 0.5001 0.2530; 0.1962 0.7486 0.5011; 0.0000 0.7605 0.7979; 0.2567 0.4911 0.7522; 0.7433 0.2522 0.9911; 0.5000 0.1948 0.2418; 0.8038 0.0011 0.2486; 0.7214 0.2513 0.5108; 0.7214 0.0108 0.7513; 0.6996 0.7530 0.0001; 0.5000 0.7946 0.2946; 0.6996 0.5001 0.2530; 0.8038 0.7486 0.5011; 0.5000 0.7418 0.6948; 0.7433 0.4911 0.7522"}}, "notes_on_the_results": {"doubts": ["In PBEsol the cell is polar, so its permittivity may be a frozen ferroelectric's, and far from that at room temperature.", "In PBEsol and the LDA a vibration is so flat that the space group, and the directions of any tilts or polarisation, aren't settled."]}, "run_times": ["a search with the learned potential PET-MAD (39 atoms): 366 s on 16 vCPUs (Intel Xeon).", "a search with the learned potential PET-MAD (39 atoms): 358 s on 32 vCPUs (AMD EPYC).", "PBEsol relaxation in VASP, 2 runs (39 atoms): 281 to 420 s each on 32 vCPUs (AMD EPYC, Intel Xeon).", "PBEsol forces on displaced atoms in VASP, 4 runs (39 atoms): 1,239 to 2,672 s each on 32 vCPUs (AMD EPYC, Intel Xeon).", "r²SCAN+rVV10 relaxation in VASP (39 atoms): 1,726 s on 32 vCPUs (AMD EPYC).", "PBEsol permittivity and Born charges by perturbation theory in VASP, 2 runs (39 atoms): 1,430 to 1,594 s each on 32 vCPUs (AMD EPYC).", "r²SCAN+rVV10 forces on displaced atoms in VASP, 6 runs (39 atoms): 633 to 1,407 s each on 32 vCPUs (AMD EPYC, Intel Xeon).", "r²SCAN+rVV10 forces on a crystal that slides across the grid in VASP, 3 runs (39 atoms): 366 to 1,374 s each on 16 vCPUs (Intel Xeon).", "r²SCAN+rVV10 relaxation under constant forces in VASP, 3 runs (39 atoms): 687 to 1,426 s each on 32 vCPUs (AMD EPYC, Intel Xeon).", "r²SCAN+rVV10 levels on a fine mesh in VASP (39 atoms): 966 s on 32 vCPUs (AMD EPYC).", "PBEsol relaxation under constant forces in VASP, 2 runs (39 atoms): 701 to 733 s each on 32 vCPUs (AMD EPYC).", "PBEsol levels on a fine mesh in VASP, 2 runs (39 atoms): 453 to 676 s each on 32 vCPUs (AMD EPYC, Intel Xeon).", "LDA relaxation in VASP (39 atoms): 462 s on 32 vCPUs (Intel Xeon).", "LDA forces on displaced atoms in VASP, 2 runs (39 atoms): 226 to 1,099 s each on 32 vCPUs (AMD EPYC).", "LDA permittivity and Born charges by perturbation theory in VASP (39 atoms): 1,669 s on 32 vCPUs (AMD EPYC).", "LDA relaxation under constant forces in VASP, 2 runs (39 atoms): 404 to 472 s each on 32 vCPUs (AMD EPYC).", "LDA levels on a fine mesh in VASP (39 atoms): 479 s on 32 vCPUs (AMD EPYC).", "HSE06 single point in VASP (39 atoms): 1,222 s on 32 vCPUs (AMD EPYC).", "dielectric-dependent hybrid single point in VASP (39 atoms): 1,031 s on 32 vCPUs (AMD EPYC)."]}